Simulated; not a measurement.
{"formula": "Rb2PtBrCl3", "space_group": "Amm2", "property": "effective masses", "method": {"name": "r²SCAN+rVV10 without spin–orbit coupling or phonons, as the bare bands' conductivity masses, averaged over each edge's carriers at 300 K", "program": "The DFT code and BoltzTraP2 26.3.1"}, "notes": ["A carrier's mass is the harmonic mean over directions.", "The distance to the next band is the least at one k-point, among the states within 0.1 eV of the edge.", "Spin–orbit coupling on its heavy atoms can change the masses markedly.", "Values are capped at 50 mₑ. A heavier mass is only rough, and the interpolation's noise can make it far too light.", "Coordinates of k are in the reciprocal axes of the conventional cell.", "The remaining notes are on the crystal's structure and ground state.", "In our tests on compounds of Rh, Ir, Pd, Pt or Au with oxygen or a halogen, the gap in r²SCAN+rVV10 was typically 30 to 50% narrower than HSE06's, which may itself be too wide.", "With spin–orbit coupling a gap in r²SCAN+rVV10 is usually too narrow, so it needn't be nearer the real one than the gap without."], "caution": "Some of these results are doubtful; see the notes after them.", "structure": {"cell": {"a": 4.365, "b": 10.426, "c": 9.891}, "sites": [["Rb", "4d", 0, 0.2402, 0], ["Pt", "2b", 0.5, 0, 0.2517], ["Br", "2b", 0.5, 0, 0.4984], ["Cl", "2b", 0.5, 0, 0.0161], ["Cl", "4e", 0.5, 0.222, 0.2509]], "relaxed_in": "r²SCAN+rVV10", "starting_structure": "a calculated one, made by putting other elements into a structure from the Materials Project or the Crystallography Open Database and relaxing it with the learned potential PET-OMat"}, "values": {"electron_mass_mₑ": 0.9, "electron_masses_by_direction_mₑ": {"along c": 0.57, "along b": 0.7, "along a": 7.1}, "electron_density_of_states_mass_mₑ": 1.3, "effective_density_of_conduction_states_at_300_K_per_cm3": 3.9e+19, "conduction_bottom_at": "zone-boundary point k = (0, 1, 0)", "distance_to_the_next_conduction_band_eV": 3.27, "hole_mass_mₑ": 8.0, "hole_masses_by_direction_mₑ": {"along a": 3.0, "along b": 42, "along c": "over 50"}, "hole_density_of_states_mass_mₑ": 9.0, "effective_density_of_valence_states_at_300_K_per_cm3": 6.8e+20, "valence_top_at": "zone-boundary point k = (0, 1, 0)", "distance_to_the_next_valence_band_eV": 0.05}, "ground_state": {"method": "r²SCAN+rVV10", "program": "dft", "energy_above_hull_meV_per_atom": 35, "magnetic_order": "none"}, "notes_on_the_results": {"notes": ["Holes, whose edge lies at the zone-boundary point k = (0, 1, 0): 2.99 mₑ along a, 41.6 along b and 59 along c, with a harmonic mean of 8.00. Their density-of-states mass, with all bands and valleys, is 9.04 mₑ. At the edge's own wavevector, the next band lies 0.09 eV lower. Among the states within 0.1 eV of the edge, that vertical distance falls to about 0.05 eV."], "on_the_method": {"known_error": "We have no test on bands as narrow as its holes', whose masses depend strongly on the functional, and whose real carriers often hop as small polarons."}}, "run_times": {"this_property": ["r²SCAN+rVV10 single point with band energies (7 atoms, 48 k-points, bands at 52 k-points): 20 s on 4 vCPUs (Intel Xeon).", "r²SCAN+rVV10 single point with band energies, 4 runs (7 atoms, 48 k-points): from 6 s (bands at 234 k-points) to 26 s (bands at 320 k-points) on 16 vCPUs, summing to 64 s.", "BoltzTraP2, band interpolation and Boltzmann transport (7 atoms, 5 bands, 479 irreducible k-points): 6 s on 4 vCPUs (AMD EPYC).", "Together these used 19 vCPU-minutes."]}}